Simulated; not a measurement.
{"formula": "VNiZn2", "space_group": "P4mm", "property": "Bader charges", "method": {"name": "r²SCAN, with Bader's analysis of the density", "program": "our DFT code", "known_error": "In our tests on over 100 crystals, our DFT code's and VASP's mean charges of an element differed by 0.01 e in the median, and by about 0.3 e at most, in perchlorates, where our DFT code's match a calculation with all the electrons."}, "notes": ["Sites are numbered by element in the order of the structure's list, and are given only where an element's atoms differ by 0.05 e or more.", "A Bader charge is not an oxidation state: in a salt it's usually smaller, and in an alloy it also counts how the atoms share the space.", "Our own script averages the atoms' charges, and gives any maximum of the density on a bond between two like atoms of a non-metal or metalloid to those atoms.", "Electrons between the atoms, as in an electride, count as an atom's unless the density has a maximum there."], "caution": "The crystal's structure or ground state is in some doubt; see the notes after the results.", "values": {"mean_charges_e": {"V": 0.77, "Ni": -0.57, "Zn": -0.1}, "charges_of_unlike_sites_e": {"Zn1": 0.1, "Zn2": -0.29}, "mean_basin_volumes_Å3": {"V": 11.1, "Ni": 13.0, "Zn": 13.5}}, "structure": {"cell": {"a": 2.638, "c": 7.336}, "sites": [["V", "1a", 0, 0, 0], ["Ni", "1b", 0.5, 0.5, 0.2352], ["Zn", "1a", 0, 0, 0.4627], ["Zn", "1b", 0.5, 0.5, 0.7314]], "relaxed_in": "r²SCAN", "starting_structure": "a calculated one from the Alexandria database"}, "ground_state": {"method": "r²SCAN", "program": "our DFT code", "energy_above_hull_meV_per_atom": 51, "magnetic_order": "antiferromagnetic"}, "notes_on_the_results": {"notes": ["The remaining notes are on the crystal's structure and ground state.", "Only some starts reach its moments, and DFT often gives such a metal moments that the real one lacks, so this one's may not be real."]}, "run_times": {"this_property": ["Our DFT code, r²SCAN single point with Bader charges (8 atoms, 1,125 k-points, spin-polarised): 63 s on 4 vCPUs (AMD EPYC)."]}}